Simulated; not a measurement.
{"formula": "Bi2SnTe4", "space_group": "R-3m", "property": "spin–orbit splittings at the band edges", "method": {"name": "r²SCAN with spin–orbit coupling", "program": "dft", "known_error": "In our tests on 11 semiconductors with no atom heavier than tellurium, r²SCAN's split-off energies were typically 5% under the measured ones (in Carrier and Wei, arXiv:cond-mat/0403409), while its gaps are usually too narrow, and its spin splittings have had only one test against measurement (Sakano et al., arXiv:1205.3005)."}, "notes": ["The bands, and so the gap, were made self-consistent with spin–orbit coupling, with no atom moved.", "The remaining notes are on the crystal's structure and ground state.", "Without spin–orbit coupling, the gap in r²SCAN+rVV10 of a compound of Pb, Bi or Po can be far wider than the real one, as it is in PbTe and Bi₂Te₃.", "With spin–orbit coupling a gap in r²SCAN+rVV10 is usually too narrow, so it needn't be nearer the real one than the gap without."], "caution": "The crystal's structure or ground state is in some doubt; see the notes after the results.", "structure": {"cell": {"a": 4.416, "c": 42.382}, "sites": [["Bi", "6c", 0, 0, 0.4253], ["Sn", "3a", 0, 0, 0], ["Te", "6c", 0, 0, 0.132], ["Te", "6c", 0, 0, 0.2897]], "relaxed_in": "r²SCAN+rVV10", "starting_structure": "a calculated one from the Materials Project"}, "values": {"r²SCAN_gap_without_the_coupling_eV": 0.72, "r²SCAN_gap_with_the_coupling_eV": 0.0}, "ground_state": {"method": "r²SCAN+rVV10", "program": "dft", "energy_above_hull_meV_per_atom": 0, "magnetic_order": "none"}, "notes_on_the_results": {"notes": ["With the coupling any gap is under 0.05 eV in this functional, so there are no band edges to tell of.", "The remaining notes are on the crystal's structure and ground state.", "Learned potentials relaxed some other structures of this formula and put them higher, and DFT didn't calculate them, so one may still be lower."]}, "run_times": {"this_property": ["r²SCAN single point, 2 runs (7 atoms): 4 s (49 k-points) and 9 s (169 k-points) on 4 vCPUs (Intel Xeon 6975P-C).", "r²SCAN single point with band energies, 4 runs (7 atoms, 49 k-points): from 5 s (bands at 19 k-points) to 15 s (bands at 41 k-points) on 4 vCPUs, summing to 35 s.", "r²SCAN single point with band energies (7 atoms, 49 k-points, bands at 42 k-points): 4 s on 16 vCPUs (AMD EPYC).", "r²SCAN+SOC single point with band energies (7 atoms, 49 k-points, with a search for the band edges over many further k-points): 19 s on 16 vCPUs (AMD EPYC).", "Together these used 9.3 vCPU-minutes."]}}